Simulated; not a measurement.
{"property": "capture of carriers at a defect's level", "host": "α-Al₂O₃", "formula": "Al2O3", "space_group": "R-3c", "defect": "N on a site of O next to Si on a site of Al", "symbol": "N_O–Si_Al", "level": "(+2/+1)", "series": ["Capture at the levels of N_O–Si_Al in α-Al₂O₃", "Capture at the (+2/+1) level of N_O in α-Al₂O₃, alone and with a neighbouring defect", "Capture at the (+2/+1) level of Si_Al in α-Al₂O₃, alone and with a neighbouring defect"], "method": "Every value is calculated by DFT, and not measured, in our plane-wave PAW DFT code. Each is under its method's name: the screened hybrid HSE06; DD-r²SCAN, which is r²SCAN with a share of 1/ε∞ = 0.322 of unscreened exact exchange; the middle-range hybrid HISS; or plain r²SCAN, whose gap is too narrow. The cell has 190 sites, on r²SCAN's lattice, with one mean-value k-point and smooth cutoffs centred on 510 eV (HSE06 and HISS) and 540 eV (DD-r²SCAN and r²SCAN). Each charge's start came from a search of many sites, shapes and spins in r²SCAN and HSE06, on an earlier build. HSE06 relaxed those starts. To find two states that a downhill path joins, one charge's structure is then given the other charge and relaxed. Each method relaxed both states at those spins, and followed each along the line through the minima, with closed shells kept unpolarised. Lower electronic states were searched for at both minima's structures, and not at the other points. The points take a looser SCF tolerance than the default, which moved a test's energy by under 0.2 meV. Where the carrier leaves its orbital on the defect, the difference of the two curves is extended as a straight line. Levels have Kumagai and Oba's correction (Phys. Rev. B 89, 195205), and count from that method's own band edges. The ions beyond the cell are added, as a second vibration that a point charge displaces, to the relaxation energies, Huang–Rhys factors, light, barriers and cross-sections. Cross-sections follow Alkauskas, Yan and Van de Walle (Phys. Rev. B 90, 075202), on each method's anharmonic curves. All take HSE06's electron–phonon coupling with the bands within 26 meV of the edge, uncorrected for the cell's charge, and a point charge's Sommerfeld factor at HSE06's harmonic mean mass. That analysis is by our own code. There is no spin–orbit coupling, dispersion term, vibrational entropy or narrowing of the gap by vibrations.", "lab_check": {"result": "This kind missed most of the marks that were set before it was compared with measurements. Only its levels passed. The figures are HSE06's, mostly for Si, Ge and GaN, and no gate oxide or silicon nitride was checked.", "levels": "Passed in HSE06 and DD-r²SCAN, and missed in the other two. 55 of 57 were found, and missed by 0.13 eV on average (10% of the gap), and by up to 0.67. DD-r²SCAN's missed by 0.13, HISS's by 0.18 and r²SCAN's by 0.28. Differences within a host missed by 0.14 eV, which is 90% of their mean size, though those over 0.2 eV had the right sign in 93% of pairs. The only three in oxides (Ga₂O₃ and ZnO) were all about 0.4 eV too shallow (34 to 71% of their depth). HSE06's gaps of GaN and AlN are 8% too narrow, and the other hybrids' 5 to 16% too wide. Oxides' gaps may be further off.", "relaxation_energies": "Missed. 20 were too large by 0.17 eV on average (53% of the measured mean), as an offset and not a factor, and the other hybrids' were larger still. In GaN about 0.07 eV of that comes from how the measured ones are defined. Changes within a host were good to 28%, and those over 0.1 eV had the right sign in 96% of pairs. Ten phonon energies were 37% too low, largely as they leave out the ions beyond the cell.", "light": "Missed. All 16 energies were too low, by 0.45 eV on average (17%; DD-r²SCAN's missed by 12% and HISS's by 11%) and by up to 1.3 in ZnO, though changes over 0.2 eV within a host all had the right sign. Ten widths in GaN were within 11% on average, but their order was unreliable.", "cross_sections": "Missed badly. 30 of 44 got a value. The 16 that release under three times their relaxation energy were off by a median factor of 10, and by up to 10⁵. The other 14 were off by a median factor of about 6,000, and by up to 10¹⁰ or more, nearly all too low, as were all 7 at attractive centres.", "barriers": "Missed. The cross-sections' own had a value for only 11, which missed by 0.02 eV on average, or as much as their size. Of the 16 classical barriers on the curves, 8 were under 0.1 eV, and the rest were 0.12 to 2.3 eV. So a high barrier or a small cross-section here doesn't show that the real capture is slow."}, "known_error": "A random sample, of 69 levels of 25 defects, was repeated in HSE06 in a cell about twice as large, at one k-point. In gaps over 2 eV the levels moved by 0.3% of the gap on average, the relaxation energies by 1.5% of their mean and the barriers by 5% of theirs. In narrower gaps those were 1.3%, 7% and 27%, the last mostly in a few cases. Cross-sections typically moved under twofold, but at worst by over 10⁵ (in Ge). By the later, fuller set of those repeats, about one in nine distances between the minima, and one in seven Huang–Rhys factors, moved by 10% or more. Searching 26 crossings in all coordinates changed their barriers by about 20% of their mean, and lowered 5 by over 0.1 eV. In a small cell, VASP's HSE06 repeated 172 sums of the two relaxation energies to 0.3% of their mean in the wider gaps, and to 0.5% in the narrower. In one more it ended in another electronic state, and was 55% higher. A barrier that rests on an extended curve is rough. Searching 61 defects again, with three times the random moves, found a lower state at 7 of their 183 stable charges (4%).", "definitions": "Q is the mass-weighted distance along the straight line from the higher charge's minimum (x = 0) to the lower's (x = 1). A charge's relaxation energy is its energy at the other's structure above its own minimum. Its phonon energy is from the cell's curvature along Q about that minimum, and its Huang–Rhys factor counts the phonons in its relaxation. A barrier on the curves is the least classical energy at which the two states meet, with the carrier at its band's edge. Tunnelling or a crossing off the line can make a real activation energy far lower, and a repulsive centre's field adds to it. Marcus's is (released − λ)²/4λ, for the mean relaxation energy λ, where the two are within twofold. A capture is inverted if it releases more than the final charge's relaxation energy. Light's energies are vertical ones, between the level and that band's edge. They're given where they lie in the gap and both charges keep the carrier on the defect, and don't show that it glows. A width is at half height, for a Gaussian. It takes one vibration along the line for all those in the cell, and so is narrower than they would give wherever soft and stiff ones both take part. A cross-section is for direct capture by many phonons alone, into one final structure, and is the coefficient over √(3kT/m), with the density-of-states mass. It leaves out capture through excited or hydrogen-like states, other vibrations, Auger capture and light, so a real one can be far larger. The carrier is taken to be in its band, though many oxides trap holes by themselves. A host's atom between the sites, with an empty site beside it, has sometimes just swung aside by about 1 Å, with its bonds whole. A small v is a vacancy.", "notes_with_values_in_HSE06_unless_they_name_another_method": ["Some of these results are doubtful; see the notes after them."], "band_gap_eV": {"HSE06": 8.11, "DD-r²SCAN": 10.15, "HISS": 9.45, "r²SCAN": 7.15}, "level_above_valence_band_eV": {"HSE06": 0.83, "DD-r²SCAN": 1.57, "HISS": 1.29, "r²SCAN": -0.16}, "distance_between_the_minima_u½Å": {"HSE06": 4.05, "DD-r²SCAN": 4.08, "HISS": 4.15, "r²SCAN": 3.86}, "longest_move_of_an_atom_Å": {"HSE06": 0.77, "DD-r²SCAN": 0.78, "HISS": 0.79, "r²SCAN": 0.73}, "part_of_each_relaxation_energy_from_ions_beyond_the_cell_eV": 0.39, "states": [{"charge": 2, "net_spin_μB": 0, "structure_in_HSE06": "One Si lies on a 6-fold site of Al, with 5 O at 1.76 to 1.91 Å and 1 N at 1.85 Å. One N lies 0.39 Å from a 4-fold site of O, with 1 O at 1.58 Å, 1 Si at 1.85 Å and 3 Al at 2.01 to 2.28 Å. Those two atoms are 1.85 Å apart. Of the host's other atoms, these have drawn apart: O–Al from 1.97 to 2.94 Å.", "relaxation_is_a_rough_one_from_an_extended_curve_in": "r²SCAN", "relaxation_energy_eV": {"HSE06": 1.87, "DD-r²SCAN": 2.15, "HISS": 2.27, "r²SCAN": 1.14}, "phonon_energy_meV": {"HSE06": 73, "DD-r²SCAN": 75, "HISS": 80, "r²SCAN": 60}, "Huang_Rhys_factor": {"HSE06": 24.0, "DD-r²SCAN": 27.0, "HISS": 27.0, "r²SCAN": 16.0}}, {"charge": 1, "net_spin_μB": 1, "structure_in_HSE06": "One Si lies on a 6-fold site of Al, with 5 O at 1.77 to 1.91 Å and 1 N at 1.80 Å. One N lies on a 4-fold site of O, with 1 Si at 1.80 Å and 3 Al at 1.93 to 2.17 Å. Those two atoms are 1.80 Å apart.", "relaxation_energy_eV": {"HSE06": 5.23, "DD-r²SCAN": 5.67, "HISS": 5.89, "r²SCAN": 4.71}, "phonon_energy_meV": {"HSE06": 51, "DD-r²SCAN": 52, "HISS": 52, "r²SCAN": 50}, "Huang_Rhys_factor": {"HSE06": 99.0, "DD-r²SCAN": 100.0, "HISS": 110.0, "r²SCAN": 90.0}}], "electron_capture": {"reaction": "N_O–Si_Al(+2) + e⁻ → N_O–Si_Al(+1)", "centre": "attractive", "energy_released_eV": {"HSE06": 7.29, "DD-r²SCAN": 8.58, "HISS": 8.16, "r²SCAN": 7.31}, "barrier_rests_on_an_extended_curve_in": "HSE06, DD-r²SCAN, HISS and r²SCAN", "barrier_on_the_curves_eV": {"r²SCAN": "0.4 to 0.7, by where the extension begins"}, "emitted_light_eV": {"HSE06": 2.06, "DD-r²SCAN": 2.91, "HISS": 2.27, "r²SCAN": 2.6}, "its_width_at_0_K_eV": {"HSE06": 1.25, "DD-r²SCAN": 1.35, "HISS": 1.3, "r²SCAN": 1.33}, "doubts_on_the_cross_section": "In HSE06, DD-r²SCAN and HISS the curves cross close to the minimum at which the coupling was taken, where a coupling that is linear in the move vanishes, so the cross-section may be off tenfold or more, mostly by being too small. An attractive centre often captures much faster through its hydrogen-like states.", "direct_multiphonon_cross_section_at_300_K_cm²": {"HSE06": 1.9e-15, "DD-r²SCAN": 4.3e-17, "HISS": 9.4e-16}, "its_range_among_the_hybrids_in_decades": 1.6, "in_HSE06": {"coupling_eV_per_u½Å": 0.52, "coupling_taken_at": "N_O–Si_Al(+2)", "Sommerfeld_factor_at_300_K": 20.0, "coefficient_at_300_K_cm³_per_s": 3.7e-08, "cross_section_cm²": {"150 K": 2.6e-15, "450 K": 2.5e-15}, "its_activation_energy_near_300_K_eV": 0.0}}, "hole_capture": {"reaction": "N_O–Si_Al(+1) + h⁺ → N_O–Si_Al(+2)", "centre": "repulsive", "energy_released_eV": {"HSE06": 0.83, "DD-r²SCAN": 1.57, "HISS": 1.29, "r²SCAN": -0.16}, "absorbed_light_that_frees_the_carrier_eV": {"HSE06": 6.06, "DD-r²SCAN": 7.24, "HISS": 7.18, "r²SCAN": 4.55}, "direct_multiphonon_cross_section_at_300_K_cm²": {"HSE06": "under 1e-24", "DD-r²SCAN": 5.8e-20, "HISS": 2.9e-23, "r²SCAN": "under 1e-24"}, "in_HSE06": {"coupling_eV_per_u½Å": 0.0052, "coupling_taken_at": "N_O–Si_Al(+2)", "Sommerfeld_factor_at_300_K": 0.0013}}, "agreement_between_methods": {"the_level_lies": {"in the gap's lower half": "HSE06, DD-r²SCAN and HISS", "outside the gap": "r²SCAN"}, "the_lower_barrier_on_the_curves_is": {"the electron's": "HSE06", "the hole's": "DD-r²SCAN and HISS"}, "the_electron's_capture_is": {"inverted": "HSE06, DD-r²SCAN, HISS and r²SCAN"}, "the_hole's_capture_is": {"not inverted": "HSE06, DD-r²SCAN, HISS and r²SCAN"}, "range_of_λ_among_the_hybrids_as_percent_of_its_mean": 14}, "atoms_in_HSE06": {"orbital_that_takes_the_carrier": "By Löwdin's projections at x = 0.43 and one k-point, which can make like atoms differ, it has 59% on N1 (mostly p) and 24% on O1 (mostly p), and 1% on the half of the atoms that is furthest from the defect.", "bonds_and_near_distances_that_change_most_Å_from_+2_to_+1": ["O1–N1 1.581 → 2.720", "O1–Al6 2.945 → 2.033", "Al3–N1 2.281 → 2.027", "Al5–O1 2.032 → 1.865", "O1–Al4 2.094 → 1.956", "Al2–N1 2.048 → 2.165"], "columns": "atom | place at x = 0, in Å from the defect's middle | move to x = 1, in Å | moments at x = 0 and 1, in μB | Bader charges likewise", "nearest_atoms": ["Si1 | -0.72 -0.09 0.57 | 0.05 -0.02 0.03 | 0.00 0.03 | 3.28 3.28", "N1 | 0.72 0.09 -0.57 | 0.19 -0.13 0.32 | 0.00 0.70 | -1.37 -1.71", "O1 | 0.22 0.88 -1.84 | -0.09 0.48 -0.60 | 0.00 0.04 | -1.18 -1.71", "O2 | -1.56 1.24 -0.22 | 0.08 -0.04 -0.04 | 0.00 0.02 | -1.71 -1.70", "O3 | -1.39 -1.49 -0.26 | 0.03 0.00 0.01 | 0.00 0.00 | -1.71 -1.71", "O4 | -2.06 -0.09 1.81 | 0.01 -0.01 0.00 | 0.00 0.00 | -1.71 -1.71", "O5 | 0.09 -1.27 1.73 | -0.02 -0.04 0.08 | 0.00 0.03 | -1.70 -1.70", "O6 | 0.06 1.15 1.79 | 0.00 -0.01 0.05 | 0.00 0.00 | -1.71 -1.71", "Al1 | 1.73 -1.51 -1.24 | 0.02 0.01 0.04 | 0.00 0.03 | 2.58 2.58", "Al2 | 1.99 1.30 -1.63 | -0.17 0.01 -0.04 | 0.00 0.03 | 2.58 2.58", "Al3 | 1.74 1.38 1.01 | 0.00 -0.05 -0.02 | 0.00 0.03 | 2.58 2.58", "Al4 | -0.60 2.65 -1.07 | -0.01 0.00 -0.09 | 0.00 0.00 | 2.59 2.59", "O7 | 2.61 -0.06 1.77 | 0.03 -0.02 0.04 | 0.00 0.03 | -1.72 -1.71", "Al5 | -0.64 -0.21 -3.32 | 0.02 0.12 -0.01 | 0.00 0.00 | 2.58 2.59", "Al6 | -0.69 2.77 -3.91 | 0.07 -0.10 0.10 | 0.00 0.00 | 2.58 2.59"]}, "curves_in_HSE06": {"columns": "x | Q in u½Å | the cell's energy in eV above its own minimum, of N_O–Si_Al(+2) | of N_O–Si_Al(+1). Brackets mark a point that the curve leaves out, as one charge's electrons are changing their state there or before it, and a dash one that wasn't obtained.", "points": ["-0.36 | -1.44 | 2.684 | –", "-0.29 | -1.17 | 1.463 | –", "-0.21 | -0.85 | 0.627 | (7.060)", "-0.16 | -0.65 | 0.324 | (6.575)", "0.00 | 0.00 | 0.000 | 4.837", "0.14 | 0.58 | 0.131 | 3.290", "0.29 | 1.16 | 0.395 | 2.137", "0.43 | 1.74 | 0.679 | 1.323", "0.57 | 2.31 | 0.931 | 0.746", "0.71 | 2.89 | 1.136 | 0.342", "0.86 | 3.47 | 1.303 | 0.091", "1.00 | 4.05 | 1.473 | 0.000", "1.18 | 4.78 | 1.815 | 0.180", "1.32 | 5.35 | 2.334 | 0.652", "1.45 | 5.86 | 3.158 | 1.465", "1.56 | 6.32 | 4.366 | 2.679"]}, "host_crystal": {"primitive_cell_Å": ["-4.7596 0.0000 0.0000", "2.3798 -4.1219 0.0000", "-2.3798 1.3740 4.3321"], "supercell_matrix": [[-2, -3, -1], [0, 2, -1], [3, 0, -1]], "nearest_image_Å": 12.7, "means_over_directions_in_r²SCAN": {"optical_permittivity": 3.1, "static_permittivity": 10.1, "mean_longitudinal_optical_phonon_meV": 108}, "masses_of_one_band_and_valley_in_HSE06": {"electron": {"density_of_states": 0.38, "harmonic_mean": 0.38}, "hole": {"density_of_states": 2.1, "harmonic_mean": 0.9}}}, "notes_on_the_results": {"notes_with_values_in_HSE06_unless_they_name_another_method": ["In the search for starts N_O–Si_Al(+2) had another spin within 0.1 eV, so its spin is undecided.", "At the other charge's structure N_O–Si_Al(+2) has a lower electronic state than the one whose values are given: by 0.48 eV in HSE06 (net spin 2 μB), 0.77 eV in DD-r²SCAN (net spin 2 μB) and 0.66 eV in HISS (net spin 2 μB).", "In the search for starts this pair at +2 lay above its separated parts at every Fermi level, so there it isn't bound, and would last only while they can't move.", "In HSE06, DD-r²SCAN, HISS and r²SCAN an atom moves by over 0.6 Å, so one straight vibration describes the change only roughly.", "In r²SCAN the level lies outside the gap, so one of the two charges would give up its carrier to a band."]}, "run_times": ["HSE06 relaxation and search for lower electronic states in our DFT code, 3 runs (190 atoms): 19 to 35 s each on one H100.", "HSE06 in our DFT code: both charges' relaxations, the points of both curves, and the searches for lower electronic states (190 atoms): 208 s on one H100.", "HSE06 relaxation of the perfect supercell, and band edges in the primitive cell, in our DFT code (190 atoms): 22 s on one H200.", "HSE06 electron–phonon couplings with the band edges in our DFT code (190 atoms): 50 s on one H100.", "DD-r²SCAN in our DFT code: both charges' relaxations, the points of both curves, and the searches for lower electronic states (190 atoms): 233 s on one H100.", "DD-r²SCAN relaxation of the perfect supercell, and band edges in the primitive cell, in our DFT code (190 atoms): 14 s on one H200.", "HISS in our DFT code: both charges' relaxations, the points of both curves, and the searches for lower electronic states (190 atoms): 343 s on one H100.", "HISS relaxation of the perfect supercell, and band edges in the primitive cell, in our DFT code (190 atoms): 28 s on one H200.", "r²SCAN in our DFT code: both charges' relaxations, the points of both curves, and the searches for lower electronic states (190 atoms): 783 s on 32 vCPUs (Intel Xeon 6975P-C).", "r²SCAN relaxation of the perfect supercell, and band edges in the primitive cell, in our DFT code (190 atoms): 12 s on 32 vCPUs (AMD EPYC)."]}